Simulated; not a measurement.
{"formula": "Mg2Ti3O8", "space_group": "P6_3mc", "property": "point defect", "of": {"defect": "Li on Mg's site", "site": ["Mg", "2b", "1/3", "2/3", 0]}, "method": {"name": "r²SCAN supercell at one k-point, searched from several starting structures in PBEsol, corrected for its size, and set against HSE06's band edges", "program": "VASP 6.6.1, with our DFT code for the band edges and the permittivity, and pydefect 0.10.1 for the correction", "known_error": "Twenty-four acceptors' levels were 0.26 eV from measured ones on average, and mostly too deep, and localised holes were up to 0.8 eV too deep; formation energies were 0.5 eV off for Schottky and Frenkel pairs, nearly all in halides, and a like calculation of neutral oxygen vacancies was 0.8 eV off."}, "notes": ["This Li has no valence electron left to give once the defect's charge is −1, so at +1 the further holes are on the host's atoms. Only the nearest neighbours are listed, so longer bonds may be left out. In such a compound of Ti, HSE06's gap may be too wide as well as too narrow, and the levels' depths err with it. The edges' error also passes into the formation energies of charged states, and of those with a shallow or localised carrier.", "The remaining notes are on the crystal's structure and ground state.", "In a wide-gap oxide of Ti, V, Nb, Ta, Mo or W, the gap in r²SCAN is typically 0 to 15% below the measured edge of absorption, by our tests."], "caution": "Some of these results are doubtful; see the notes after them.", "structure": {"cell": {"a": 5.915, "c": 9.341}, "sites": [["Mg", "2b", "1/3", "2/3", 0], ["Mg", "2b", "1/3", "2/3", 0.3931], ["Ti", "6c", 0.1628, 0.8372, 0.6726], ["O", "2a", 0, 0, 0.0649], ["O", "2b", "1/3", "2/3", 0.7856], ["O", "6c", 0.1634, 0.8366, 0.2713], ["O", "6c", 0.4811, 0.5189, 0.5503]], "relaxed_in": "r²SCAN", "starting_structure": "a calculated one from the Materials Project"}, "values": {"host_band_gap_eV": 4.39, "stable_charges": null, "transition_levels": [{"charges": "0/-1", "above_valence_band_eV": null, "below_conduction_band_eV": null}], "formation_energy_with_fermi_level_at_valence_band_top_eV": {"0": null, "-1": 2.63}, "formation_energy_with_fermi_level_in_mid_gap_eV": 0.43, "growth_for_these_energies": {"favours_the_defect": "most", "chemical_potentials_from_elements_at_0_K_eV": {"Li": -3.07, "Mg": -5.11}, "in_equilibrium_with": ["the phases into which the crystal would decompose, in its place", "O₂ gas at 1000 K and 1 bar", "solid MgTi₂O₅ from the Materials Project", "solid MgTiO₃ from the Materials Project", "solid Li₂TiO₃ from the Materials Project"]}, "unpaired_electrons": {"0": 1, "-1": 0}}, "ground_state": {"method": "r²SCAN", "program": "our DFT code", "energy_above_hull_meV_per_atom": 48, "magnetic_order": "none"}, "notes_on_the_results": {"notes": ["Charges from +1 to −1 were calculated, in a supercell of 78 atoms whose images lie 10.2 Å apart. There, at one mean-value k-point, away from Γ, VASP relaxed ten defect structures with PBEsol, and then, with r²SCAN, the best at each charge that the defect held. A relaxation stops, often at its first step in the second functional, once it is predicted to gain under 4 meV more in the first or 8 meV in the second, and that gain is counted. One that runs out of steps may have up to 50 meV left. The size correction (after Kumagai and Oba) uses a static permittivity of 8 to 83 by axis. Of two sites it is on the one that is lowest at a charge of −1, by 0.49 eV in PBEsol. Its other charges were started only there, and on another site its levels may differ.", "Aligned by the mean electrostatic potential, HSE06's valence-band top lies 0.69 eV below r²SCAN's, and its conduction-band bottom 0.55 eV above r²SCAN's, whose gap is 3.15 eV with the supercell's settings. Unless it is said below, a deep level stays put while those edges move, so its depth changes by that edge's shift.", "At a charge of −1, it has 4 O at 1.96 to 2.02 Å, where Mg had 4 O at 1.96 to 2.00 Å. At a charge of +1, it has 4 O at 1.92 to 1.96 Å, where Mg had 4 O at 1.96 to 2.00 Å, and one O atom has moved 0.8 Å off its site, and two O have formed a bond of 1.52 Å.", "These energies put the crystal 48 meV per atom above its competing phases of other formulas, so it is taken as level with them, which narrows the chemical potentials' range or fixes them.", "The following capture's numbers are only for information, and aren't settled, since the energy of one of its two charges isn't. At a charge of 0 the defect can capture an electron from the conduction-band bottom, which frees 3.34 eV. The atoms then move, by 2.3 amu^½ Å in mass-weighted distance, and give 1.29 eV to phonons, so the emission peaks at 2.05 eV. Of that relaxation, 0.43 eV is the correction for the cell's size, mostly for the ions' polarisation beyond it. The motion and its forces are only those within the cell. By the forces that set off that motion, the phonons' mean energy is 61 meV, and so the Huang–Rhys factor is 21. That makes the band 0.66 eV wide at half its height in the cold, and 0.72 eV at 300 K. The two states' parabolas cross 0.82 eV up, which is the classical barrier to capture without light. Any error in HSE06's gap passes into these energies. This capture is at the level (0/−1), 1.05 eV above the valence-band top and 3.34 eV below the conduction-band bottom. That isn't among the levels above, since the state at a charge of 0 misses being stable by 0.12 eV where it comes nearest. In that state the hole traps itself. 67% of its orbital is on one O, with 7% on another O nearby. The first O's 2 bonds to Ti, of 1.95 Å, lengthen by 0.13 Å, its bond to Li, of 1.96 Å, lengthens by 0.08 Å, and its bond to Mg, of 2.11 Å, lengthens by 0.13 Å.", "At a charge of +1, but for the move of the valence-band top to HSE06's, holes are bound hardly more deeply than in the perfect crystal, if at all, and may lie on the host. So that charge isn't counted. The charge 0 misses being stable by 0.12 eV. But its hole is taken to move with the valence-band top from r²SCAN to HSE06, which adds 0.69 eV, while those at +1 aren't, in much the same structure. So it may be stable, and its energy and levels aren't settled. Whether a charge more positive than 0 is stable isn't known, since that turns on an energy that this method can't give.", "These numbers aren't settled, and are only for information. The charges that came out stable are +1 and −1. With the Fermi level at the valence-band top, the formation energy came out at 0.30 eV at a charge of +1 and 1.58 eV at 0. A localised carrier's energy is from an orbital of the distorted cell without it, and moves with its band edge from r²SCAN to HSE06. Counted from the valence-band top, the runs put the level (+1/−1) at 1.17 eV.", "O₂ is taken as no richer than at 1000 K and 1 bar, and all else is at 0 K. With the Fermi level less than 1.76 eV below the conduction-band bottom its energy is below zero, so it would form until it had pushed the Fermi level back.", "The remaining notes are on the crystal's structure and ground state.", "Learned potentials relaxed some other structures of this formula and put them higher, and DFT didn't calculate them, so one may still be lower."]}, "run_times": {"this_property": ["Our DFT code, r²SCAN single point (26 atoms, 48 k-points): 7 s on 4 vCPUs (Intel Xeon 6975P-C).", "Our DFT code, HSE06 single point with band energies (26 atoms, 32 k-points, bands at 1 k-point): 62 s on 16 vCPUs (AMD EPYC).", "Our DFT code, r²SCAN single point with band energies (26 atoms, 75 k-points, bands at 4 k-points): 15 s on 4 vCPUs (Intel Xeon 6975P-C).", "Our DFT code, r²SCAN DFPT Γ-point phonons, permittivity and Born charges with their ground state (26 atoms, 48 k-points, further k-points of its own for the field's response): 72 s on 16 vCPUs (AMD EPYC).", "pydefect, finite-size charge corrections, 16 runs: 2 to 3 s each on 4 vCPUs (Intel Xeon), summing to 34 s.", "Its runs, timed or not, include those on the perfect crystal, and any on an element, but not those behind its hull of competing phases."]}}